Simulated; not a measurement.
{"formula": "FeRh3Sb8", "space_group": "P2/m", "property": "electric field gradients and quadrupole couplings", "method": {"name": "r²SCAN", "program": "dft", "known_error": "In our tests on 74 crystals, none a known magnet or with a U, 83 quadrupole couplings lay typically 10% from the measured ones, but small ones can be far off, and in four salts with nearly degenerate d orbitals Fe's Mössbauer splittings were mostly 1.6 to 3 times too large."}, "notes": ["The gradients are for atoms at rest. Vzz is the tensor's principal value of largest size. A coupling is the size of eQVzz/h, for the isotope's tabulated quadrupole moment Q (Stone, IAEA, INDC(NDS)-0833, 2021). A site's number counts its element's sites in the structure's order.", "Spin–orbit coupling is left out, which can move the gradients at and beside Sb. In our tests it moved some heavy elements' by next to nothing, and Bi's in Bi₂Se₃ by over half.", "The gradients are those of the magnetic state, whose order, uneven filling of the orbitals or slight distortion can give a site a gradient or an asymmetry that the structure's symmetry forbids. Where it makes a site's atoms differ, the largest is given. An NQR line leaves out the hyperfine field of that order, which would split it.", "The remaining notes are on the crystal's structure and ground state.", "r²SCAN puts the magnetic metals Cr, Fe and Co too low in energy beside many of their compounds, so one that has been made can seem unstable, most of all where that element is among its competing phases.", "r²SCAN can give a metal moments that are too large, or that the real one lacks, and can choose the wrong order."], "caution": "Some of these results are doubtful; see the notes after them.", "structure": {"cell": {"a": 5.671, "b": 3.564, "c": 13.175, "beta": 89.93}, "sites": [["Fe", "1a", 0, 0, 0], ["Rh", "1c", 0, 0, 0.5], ["Rh", "2n", 0.4999, 0.5, 0.2493], ["Sb", "2m", 0.1962, 0, 0.3186], ["Sb", "2m", 0.194, 0, 0.8198], ["Sb", "2n", 0.3, 0.5, 0.0687], ["Sb", "2n", 0.3044, 0.5, 0.5692]], "relaxed_in": "r²SCAN", "starting_structure": "a calculated one, made by putting other elements into a structure from the Materials Project or the Crystallography Open Database and relaxing it with the learned potential PET-OMat"}, "values": {"sites": {"Fe": {"Vzz_1e21_V_per_m2": 4.37, "asymmetry": 0.46}, "Rh1": {"Vzz_1e21_V_per_m2": 5.57, "asymmetry": 0.6}, "Rh2": {"Vzz_1e21_V_per_m2": 5.59, "asymmetry": 0.64}, "Sb1": {"Vzz_1e21_V_per_m2": -19.2, "asymmetry": 0.15, "Vzz_axis": "at 16° to its shortest bond (to Rh)", "isotope": "121Sb", "quadrupole_coupling_size_MHz": 252, "highest_NQR_line_MHz": 75.2}, "Sb2": {"Vzz_1e21_V_per_m2": -17.1, "asymmetry": 0.47, "Vzz_axis": "at 16° to its shortest bond (to Fe)", "isotope": "121Sb", "quadrupole_coupling_size_MHz": 225, "highest_NQR_line_MHz": 64.8}, "Sb3": {"Vzz_1e21_V_per_m2": -19.8, "asymmetry": 0.0, "Vzz_axis": "towards a neighbouring Rh", "isotope": "121Sb", "quadrupole_coupling_size_MHz": 260, "highest_NQR_line_MHz": 78.1}, "Sb4": {"Vzz_1e21_V_per_m2": -18.2, "asymmetry": 0.43, "Vzz_axis": "at 15° to its shortest bond (to Rh)", "isotope": "121Sb", "quadrupole_coupling_size_MHz": 239, "highest_NQR_line_MHz": 69.2}}}, "ground_state": {"method": "r²SCAN", "program": "dft", "energy_above_hull_meV_per_atom": 79, "magnetic_order": "antiferromagnetic"}, "notes_on_the_results": {"notes": ["By Löwdin's projections, Sb1's p orbital along the axis of Vzz holds 1.18 electrons, and the two across it 1.02 each on average; Sb3's p orbital along the axis of Vzz holds 1.24 electrons, and the two across it 1.06 each on average; Sb4's p orbital along the axis of Vzz holds 1.18 electrons, and the two across it 1.03 each on average. These counts move charge from anions to cations, so they compare only between sites with like neighbours, and to about 0.03 electron. In our tests an imbalance of under 0.2 electron followed the gradient poorly.", "At Fe, Rh1 and Rh2, a coarser mesh of k-points may change the gradient by up to a quarter, or by 0.04 × 10²¹ V/m² where it is small."]}, "run_times": {"this_property": ["r²SCAN single point with electric field gradients, 2 runs (24 atoms, spin-polarised): 71 s (168 k-points) and 1.8 min (360 k-points) on 16 vCPUs (AMD EPYC).", "r²SCAN single point (24 atoms, 168 k-points, spin-polarised): 1.7 min on 16 vCPUs (AMD EPYC).", "Together these used 75 vCPU-minutes."]}}